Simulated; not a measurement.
{"formula": "NH4VO2(HPO4)", "space_group": "Pca2_1", "property": "electric field gradients and quadrupole couplings", "method": {"name": "r²SCAN+rVV10", "program": "dft", "known_error": "In our tests on 74 crystals, 83 quadrupole couplings of various elements lay typically 10% from the measured ones, and within 25% four times in five, though small ones can be far off."}, "notes": ["The gradients are for atoms at rest. Vzz is the tensor's principal value of largest size. A coupling is the size of eQVzz/h, for the isotope's tabulated quadrupole moment Q (Stone, IAEA, INDC(NDS)-0833, 2021). A site's number counts its element's sites in the structure's order.", "Our tests had no ²H, and no ¹⁴N in a molecule. Where water or a CH₃, NH₃ or NH₄ group turns, a measured coupling is an average, and can be far smaller.", "The remaining notes are on the crystal's structure and ground state.", "In our tests on thirteen oxides of pentavalent V, the gap in r²SCAN was from 13% narrower than the measured one to 30% wider, and more often wider."], "caution": "Some of these results are doubtful; see the notes after them.", "values": {"sites": {"N": {"Vzz_1e21_V_per_m2": -0.4, "asymmetry": 0.77, "isotope": "14N", "quadrupole_coupling_size_MHz": 0.2, "highest_NQR_line_MHz": 0.189}, "H1": {"Vzz_1e21_V_per_m2": 2.8, "asymmetry": 0.01, "isotope": "2H", "quadrupole_coupling_size_MHz": 0.193, "highest_NQR_line_MHz": 0.145}, "H2": {"Vzz_1e21_V_per_m2": 2.96, "asymmetry": 0.02, "isotope": "2H", "quadrupole_coupling_size_MHz": 0.205, "highest_NQR_line_MHz": 0.154}, "H3": {"Vzz_1e21_V_per_m2": 2.93, "asymmetry": 0.02, "isotope": "2H", "quadrupole_coupling_size_MHz": 0.203, "highest_NQR_line_MHz": 0.153}, "H4": {"Vzz_1e21_V_per_m2": 2.8, "asymmetry": 0.01, "isotope": "2H", "quadrupole_coupling_size_MHz": 0.193, "highest_NQR_line_MHz": 0.145}, "H5": {"Vzz_1e21_V_per_m2": 2.34, "asymmetry": 0.14, "isotope": "2H", "quadrupole_coupling_size_MHz": 0.162, "highest_NQR_line_MHz": 0.127}, "V": {"Vzz_1e21_V_per_m2": -5.53, "asymmetry": 0.46, "Vzz_axis": "towards a neighbouring O", "isotope": "51V", "quadrupole_coupling_size_MHz": 6.96, "highest_NQR_line_MHz": 1.46}, "P": {"Vzz_1e21_V_per_m2": -2.91, "asymmetry": 0.17}, "O1": {"Vzz_1e21_V_per_m2": 9.62, "asymmetry": 0.37, "isotope": "17O", "quadrupole_coupling_size_MHz": 5.95, "highest_NQR_line_MHz": 1.74}, "O2": {"Vzz_1e21_V_per_m2": 1.95, "asymmetry": 0.79, "isotope": "17O", "quadrupole_coupling_size_MHz": 1.21, "highest_NQR_line_MHz": 0.33}, "O3": {"Vzz_1e21_V_per_m2": 9.41, "asymmetry": 0.38, "isotope": "17O", "quadrupole_coupling_size_MHz": 5.82, "highest_NQR_line_MHz": 1.7}, "O4": {"Vzz_1e21_V_per_m2": 8.6, "asymmetry": 0.13, "isotope": "17O", "quadrupole_coupling_size_MHz": 5.32, "highest_NQR_line_MHz": 1.59}, "O5": {"Vzz_1e21_V_per_m2": -4.93, "asymmetry": 0.38, "isotope": "17O", "quadrupole_coupling_size_MHz": 3.05, "highest_NQR_line_MHz": 0.89}, "O6": {"Vzz_1e21_V_per_m2": 10.9, "asymmetry": 0.82, "isotope": "17O", "quadrupole_coupling_size_MHz": 6.76, "highest_NQR_line_MHz": 1.84}}}, "structure": {"cell": {"a": 6.753, "b": 8.59, "c": 9.129}, "sites": [["N", "4a", 0.2277, 0.2035, 0], ["H", "4a", 0.1232, 0.1801, 0.4903], ["H", "4a", 0.1631, 0.2256, 0.9004], ["H", "4a", 0.1618, 0.1067, 0.0448], ["H", "4a", 0.2101, 0.2981, 0.0682], ["H", "4a", 0.2257, 0.9082, 0.9039], ["V", "4a", 0.0337, 0.5193, 0.7616], ["P", "4a", 0.1857, 0.8081, 0.1937], ["O", "4a", 0.019, 0.7034, 0.2545], ["O", "4a", 0.0405, 0.5461, 0.9333], ["O", "4a", 0.1203, 0.7132, 0.6816], ["O", "4a", 0.1265, 0.8841, 0.0516], ["O", "4a", 0.2097, 0.4474, 0.2075], ["O", "4a", 0.2177, 0.9428, 0.3065]], "relaxed_in": "r²SCAN+rVV10", "starting_structure": "a measured one from the Crystallography Open Database"}, "ground_state": {"method": "r²SCAN+rVV10", "program": "dft", "energy_above_hull_meV_per_atom": 6, "magnetic_order": "none"}, "notes_on_the_results": {"notes": ["By Löwdin's projections, V's d orbitals hold 3.21 electrons, and dxy + dx²−y² − (dxz + dyz)/2 − dz² is +0.05, with z along the axis of Vzz. These counts move charge from anions to cations, so they compare only between sites with like neighbours, and to about 0.03 electron. A positive imbalance makes Vzz more positive, but uneven p orbitals, which aren't counted, often outweigh it.", "Where the asymmetry is near 1, Vzz's sign and axis say little."]}, "run_times": {"this_property": ["r²SCAN+rVV10 single point with electric field gradients (56 atoms, 72 k-points): 31 s on 16 vCPUs (AMD EPYC).", "r²SCAN+rVV10 single point (56 atoms, 72 k-points): 39 s on 16 vCPUs (AMD EPYC).", "Together these used 19 vCPU-minutes."]}}